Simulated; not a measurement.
{"material": "ErS on 6H-SiC(000-1)", "family": "contacts to silicon carbide", "design": {"semiconductor": "6H-SiC", "face": "(000-1)", "contact": "ErS"}, "name": "ErS on 6H-SiC(000-1)", "semiconductor": "6H-SiC", "semiconductor_face": "(000-1)", "contact": "ErS", "contact_structure": "relaxed from COD 1527342", "contact_space_group": "Fm-3m", "spin": "none, so any magnetic order is left out", "terminating_element": null, "segregated_element": null, "method": "Periodic cells of alternating semiconductor and contact, each with two interfaces and its own orientation of the contact, which takes the strain. The learned potential PET-MAD chose each cell's endings and arrangement. Our DFT code then relaxed all but the semiconductor's middle in r²SCAN (PAW, 480 eV). A barrier joins r²SCAN's Fermi level to the bulk's HSE06 band edges through the electrostatic potential in that middle, with spin–orbit coupling in the valence edge. It is the named face's, and the interface energy is the mean of that face's and the opposite one's. The interface energy is against the bulk semiconductor and the strained contact, whose strain energy is the learned potential's, at the chemical potentials given, which are in the middle of any range that is left free, and against the pure element for any added atoms. That with no reservoir has each cell at the potentials that favour it least, of those that the two crystals allow. A relaxation has settled once its forces are under 0.12 eV/Å and the next step promises under 0.03 eV, or once they are under 0.35 eV/Å and two steps have gained under 0.03 eV.", "check_against_measurements": {"summary": "This method failed its comparison with measurements on such contacts. Against 8 published barriers of cleanly laid or reacted contacts on bare 6H-SiC, it was 0.39 eV off (root mean square), and 0.18 eV too high on average. Seven more, on oxygen-covered 3C-SiC, were 0.71 eV too low. Over all 15, the difference between two contacts was 0.51 eV off, which is worse than the 0.41 eV of predicting none, and had the right sign in only 12 of 23 pairs that differ by 0.2 eV or more. Most compounds, and interface energies, are unchecked. The calculated gaps are 0.11 to 0.14 eV under the measured ones in Hara's thesis (Kyoto University). So these values are this method's, and aren't known to be a real contact's.", "properties": {}}, "known_limit": "Where our DFT code holds a lanthanide's 4f shell in the core, it uses pslibrary's PAW files with an added f projector. That projector was set by agreement with VASP, so a repeat in VASP isn't wholly independent.", "notes": ["with one cell, the barrier is that of the arrangement found, and another search could give a different one", "on this polar face the barrier is rough, as the potential's slope in the semiconductor's middle is followed in a straight line to the face", "the 4f electrons of Er are held in the core, as for a trivalent atom", "every interface is clean and at 0 K; the search lets the outer 3 to 4 Å of each crystal mix, which for a reactive metal can take up most or all of the contact, as that may be only 11 Å thick", "the search is short and can miss the lowest arrangement, and the barriers have no image lowering or band bending", "the k-mesh is shifted to leave out the zone's centre, so states at a band's very edge aren't sampled; a negative barrier means that the Fermi level lies in the band, and its size is rough", "VASP supplied the band edges' small steps from the k-mesh to the true extrema, and the spin–orbit shift", "the learned potential was given Y in place of Er", "the search could add or remove outer atoms, so the element that meets the contact needn't be the one that usually ends this face"], "caution": "Some of these results are doubtful; see the notes after them.", "electron_barrier_eV": 2.72, "hole_barrier_eV": 0.19, "hse06_band_gap_eV": 2.91, "interface_energy_J_per_m2": 1.43, "interface_energy_with_no_reservoir_J_per_m2": 1.43, "values_are": "means over the cells", "cells_without_a_result": 0, "barrier_standard_error_eV": 0.27, "barrier_standard_error_is": "from the 0.27 eV by which such a contact's cells usually scatter", "chemical_potentials_against_the_elements_eV": {"Si": -0.36, "C": -0.36, "Er": -2.24, "S": -2.24}, "cells": [{"contact_face": "(100)", "contact_strains_percent": [1.8, -2.0], "area_angstrom2": 73.8, "formula": "C81Er25S25Si81", "electron_barrier_eV": 2.72, "hole_barrier_eV": 0.19, "interface_energy_J_per_m2": 1.43, "rough_electron_barrier_at_the_opposite_face_eV": 1.13, "k_mesh": [6, 2, 1], "largest_force_eV_per_angstrom": 0.099, "relaxation_settled": true, "thickest_mixed_layer_angstrom": 0.0, "contact_atoms": 50, "contact_atoms_over_3.6_angstrom_from_the_semiconductors": 30, "structure_from_the_learned_potential": {"lattice_angstrom": [[4.615, 2.664, 0.0], [-9.23, 10.658, 0.0], [3.072, -3.042, 38.26]], "species": ["S", "S", "S", "S", "S", "Er", "Er", "Er", "Er", "Er", "S", "S", "S", "S", "S", "Er", "Er", "Er", "Er", "Er", "Si", "Si", "Si", "Si", "Si", "Si", "Si", "Si", "Si", "C", "C", "C", "C", "C", "C", "C", "C", "C", "Si", "Si", "Si", "Si", "Si", "Si", "Si", "Si", "Si", "C", "C", "C", "C", "C", "C", "C", "C", "C", "Si", "Si", "Si", "Si", "Si", "Si", "Si", "Si", "Si", "C", "C", "C", "C", "C", "C", "C", "C", "C", "Si", "Si", "Si", "Si", "Si", "Si", "Si", "Si", "Si", "C", "C", "C", "C", "C", "C", "C", "C", "C", "Si", "Si", "Si", "Si", "Si", "Si", "Si", "Si", "Si", "C", "C", "C", "C", "C", "C", "C", "C", "C", "Si", "Si", "Si", "Si", "Si", "Si", "Si", "Si", "Si", "C", "C", "C", "C", "C", "C", "C", "C", "C", "Si", "Si", "Si", "Si", "Si", "Si", "Si", "Si", "Si", "C", "C", "C", "C", "C", "C", "C", "C", "C", "Si", "Si", "Si", "Si", "Si", "Si", "Si", "Si", "Si", "C", "C", "C", "C", "C", "C", "C", "C", "C", "Si", "Si", "Si", "Si", "Si", "Si", "Si", "Si", "Si", "C", "C", "C", "C", "C", "C", "C", "C", "C", "Er", "Er", "Er", "Er", "Er", "S", "S", "S", "S", "S", "Er", "Er", "Er", "Er", "Er", "S", "S", "S", "S", "S", "Er", "Er", "Er", "Er", "Er", "S", "S", "S", "S", "S"], "cartesian_positions_angstrom": [[-2.905, 9.214, -16.522], [3.553, 3.354, -16.52], [-0.137, 4.418, -16.507], [-3.828, 5.487, -16.512], [-6.594, 10.285, -16.505], [-5.213, 7.883, -16.615], [1.247, 2.02, -16.6], [-2.444, 3.086, -16.583], [-4.285, 11.614, -16.581], [-1.52, 6.819, -16.582], [-5.253, 7.876, -13.882], [1.224, 1.983, -13.86], [-4.26, 11.639, -13.851], [-2.473, 3.107, -13.846], [-1.508, 6.807, -13.846], [-6.532, 10.313, -13.094], [-3.843, 5.54, -13.024], [-0.127, 4.365, -12.985], [-2.963, 9.155, -12.913], [3.462, 3.371, -12.908], [-4.641, 9.786, -10.434], [-3.09, 7.107, -10.427], [-6.148, 12.394, -10.421], [1.542, 4.426, -10.418], [-1.565, 4.484, -10.397], [-7.693, 9.788, -10.396], [0.022, 7.071, -10.392], [-0.014, 1.8, -10.384], [-1.538, 9.755, -10.377], [-3.097, 8.885, -9.78], [3.078, 3.533, -9.778], [-0.013, 3.575, -9.763], [-6.153, 8.878, -9.757], [-4.609, 6.204, -9.758], [-4.606, 11.546, -9.761], [1.527, 0.908, -9.748], [-1.546, 6.248, -9.754], [1.558, 6.198, -9.751], [-3.082, 8.886, -7.88], [3.08, 3.546, -7.878], [-4.614, 11.545, -7.876], [-6.152, 8.882, -7.87], [-0.004, 3.564, -7.87], [-1.542, 6.228, -7.87], [1.536, 0.895, -7.866], [-4.611, 6.212, -7.868], [1.545, 6.21, -7.868], [1.536, 2.673, -7.25], [-4.612, 7.992, -7.251], [-1.533, 2.658, -7.251], [-3.077, 10.657, -7.252], [-1.543, 8.002, -7.251], [-4.615, 13.321, -7.251], [-6.153, 10.66, -7.25], [-0.002, 5.336, -7.249], [-3.073, 5.326, -7.248], [-6.152, 10.66, -5.354], [-4.615, 7.993, -5.354], [-3.076, 10.657, -5.354], [-3.074, 5.328, -5.352], [-1.539, 7.997, -5.353], [-1.536, 2.663, -5.353], [-0.0, 5.331, -5.352], [0.0, 0.001, -5.353], [1.538, 2.667, -5.353], [1.539, 0.889, -4.722], [-6.154, 8.882, -4.722], [-4.613, 11.547, -4.722], [-4.613, 6.217, -4.721], [-3.078, 8.881, -4.72], [1.54, 6.216, -4.721], [-1.538, 6.22, -4.721], [3.077, 3.552, -4.72], [-0.0, 3.554, -4.721], [1.538, 0.888, -2.831], [-6.153, 8.882, -2.831], [-4.615, 11.546, -2.831], [-4.615, 6.217, -2.831], [-3.077, 8.882, -2.831], [1.538, 6.217, -2.831], [-1.538, 6.217, -2.831], [3.077, 3.553, -2.831], [0.0, 3.553, -2.831], [0.0, 1.776, -2.204], [-7.692, 9.77, -2.204], [-6.153, 12.434, -2.204], [-1.538, 9.77, -2.204], [-4.615, 9.77, -2.204], [0.0, 7.105, -2.204], [-3.077, 7.105, -2.204], [1.538, 4.441, -2.204], [-1.538, 4.441, -2.204], [0.0, 1.776, -0.317], [-7.692, 9.77, -0.317], [-6.153, 12.434, -0.317], [-1.538, 9.77, -0.317], [-4.615, 9.77, -0.317], [0.0, 7.105, -0.317], [-3.077, 7.105, -0.317], [1.538, 4.441, -0.317], [-1.538, 4.441, -0.317], [-6.153, 10.658, 0.307], [-4.615, 7.993, 0.307], [-3.077, 10.658, 0.307], [-3.077, 5.329, 0.307], [-1.538, 7.993, 0.307], [-1.538, 2.664, 0.307], [0.0, 5.329, 0.307], [0.0, 0.0, 0.307], [1.538, 2.664, 0.307], [-6.153, 10.658, 2.2], [-4.615, 7.993, 2.2], [-3.077, 10.658, 2.2], [-3.077, 5.329, 2.2], [-1.538, 7.993, 2.2], [-1.538, 2.664, 2.2], [0.0, 5.329, 2.2], [0.0, 0.0, 2.2], [1.538, 2.664, 2.2], [0.0, 1.776, 2.831], [-7.692, 9.77, 2.831], [-6.153, 12.434, 2.831], [-1.538, 9.77, 2.831], [-4.615, 9.77, 2.831], [0.0, 7.105, 2.831], [-3.077, 7.105, 2.831], [1.538, 4.441, 2.831], [-1.538, 4.441, 2.831], [0.001, 1.773, 4.728], [-7.692, 9.771, 4.728], [-6.156, 12.432, 4.725], [-1.536, 9.766, 4.728], [-4.614, 9.768, 4.725], [-0.001, 7.104, 4.727], [-3.079, 7.101, 4.725], [1.54, 4.438, 4.727], [-1.538, 4.441, 4.727], [1.537, 0.888, 5.357], [-6.153, 8.88, 5.344], [-4.617, 11.547, 5.342], [-4.614, 6.212, 5.356], [-3.075, 8.876, 5.341], [1.538, 6.216, 5.344], [-1.541, 6.219, 5.348], [3.078, 3.546, 5.347], [0.0, 3.55, 5.345], [-3.072, 8.867, 7.238], [-4.622, 11.552, 7.239], [-3.081, 3.553, 7.244], [0.001, 3.545, 7.244], [-6.153, 8.879, 7.242], [3.083, 3.537, 7.25], [-1.545, 6.226, 7.252], [-4.608, 6.208, 7.268], [1.537, 0.892, 7.27], [-3.092, 10.646, 7.816], [-1.545, 2.649, 7.83], [-0.013, 5.326, 7.833], [-4.613, 7.992, 7.848], [-6.148, 10.655, 7.851], [1.541, 2.676, 7.869], [-3.062, 5.32, 7.87], [-1.538, 7.999, 7.878], [-9.224, 10.651, 7.879], [-3.126, 10.625, 9.701], [-1.588, 2.642, 9.725], [-0.038, 5.291, 9.731], [-4.647, 8.006, 9.763], [-6.151, 10.617, 9.77], [1.536, 2.7, 9.81], [-3.041, 5.307, 9.813], [-1.505, 8.029, 9.83], [-9.18, 10.668, 9.832], [-6.216, 8.839, 10.335], [-0.063, 3.542, 10.37], [1.506, 6.164, 10.377], [1.584, 0.928, 10.383], [-4.553, 6.226, 10.388], [-3.091, 8.892, 10.438], [-4.608, 11.53, 10.445], [-1.522, 6.259, 10.45], [3.119, 3.542, 10.456], [-6.229, 12.138, 12.256], [-3.406, 7.234, 12.265], [0.143, 6.24, 12.38], [-0.727, 2.39, 12.392], [-2.668, 10.94, 12.424], [-4.954, 9.608, 13.382], [1.528, 3.804, 13.391], [-2.118, 4.81, 13.39], [-1.181, 8.603, 13.41], [-8.553, 10.722, 13.412], [-4.917, 9.635, 16.089], [1.55, 3.775, 16.112], [-2.142, 4.842, 16.109], [-8.6, 10.705, 16.131], [-1.216, 8.574, 16.129], [-2.61, 10.966, 16.118], [-0.757, 2.442, 16.124], [0.166, 6.175, 16.118], [-6.293, 12.038, 16.134], [-3.523, 7.241, 16.131], [-3.523, 7.239, 18.941], [0.167, 6.174, 18.929], [-6.294, 12.035, 18.943], [-2.604, 10.969, 18.931], [-0.756, 2.443, 18.936], [-2.14, 4.841, 18.89], [1.551, 3.776, 18.905], [-4.912, 9.636, 18.892], [-1.217, 8.574, 18.911], [-8.602, 10.704, 18.914]]}, "structure_relaxed_in_r2scan": {"lattice_angstrom": [[4.615, 2.664, 0.0], [-9.23, 10.658, 0.0], [3.069, -3.024, 37.935]], "species": ["S", "S", "S", "S", "S", "Er", "Er", "Er", "Er", "Er", "S", "S", "S", "S", "S", "Er", "Er", "Er", "Er", "Er", "Si", "Si", "Si", "Si", "Si", "Si", "Si", "Si", "Si", "C", "C", "C", "C", "C", "C", "C", "C", "C", "Si", "Si", "Si", "Si", "Si", "Si", "Si", "Si", "Si", "C", "C", "C", "C", "C", "C", "C", "C", "C", "Si", "Si", "Si", "Si", "Si", "Si", "Si", "Si", "Si", "C", "C", "C", "C", "C", "C", "C", "C", "C", "Si", "Si", "Si", "Si", "Si", "Si", "Si", "Si", "Si", "C", "C", "C", "C", "C", "C", "C", "C", "C", "Si", "Si", "Si", "Si", "Si", "Si", "Si", "Si", "Si", "C", "C", "C", "C", "C", "C", "C", "C", "C", "Si", "Si", "Si", "Si", "Si", "Si", "Si", "Si", "Si", "C", "C", "C", "C", "C", "C", "C", "C", "C", "Si", "Si", "Si", "Si", "Si", "Si", "Si", "Si", "Si", "C", "C", "C", "C", "C", "C", "C", "C", "C", "Si", "Si", "Si", "Si", "Si", "Si", "Si", "Si", "Si", "C", "C", "C", "C", "C", "C", "C", "C", "C", "Si", "Si", "Si", "Si", "Si", "Si", "Si", "Si", "Si", "C", "C", "C", "C", "C", "C", "C", "C", "C", "Er", "Er", "Er", "Er", "Er", "S", "S", "S", "S", "S", "Er", "Er", "Er", "Er", "Er", "S", "S", "S", "S", "S", "Er", "Er", "Er", "Er", "Er", "S", "S", "S", "S", "S"], "cartesian_positions_angstrom": [[-2.909, 9.192, -16.233], [3.558, 3.335, -16.24], [-0.121, 4.404, -16.22], [-3.808, 5.477, -16.204], [-6.58, 10.268, -16.202], [-5.218, 7.858, -16.334], [1.251, 2.0, -16.352], [-2.429, 3.074, -16.353], [-4.272, 11.603, -16.343], [-1.499, 6.811, -16.349], [-5.286, 7.81, -13.604], [1.203, 1.982, -13.648], [-4.244, 11.614, -13.698], [-2.417, 3.065, -13.677], [-1.469, 6.825, -13.69], [-6.532, 10.323, -13.052], [-3.738, 5.47, -12.972], [-0.094, 4.381, -12.851], [-2.995, 9.098, -12.704], [3.465, 3.353, -12.74], [-4.68, 9.805, -10.433], [-3.079, 7.07, -10.433], [-6.154, 12.356, -10.426], [1.537, 4.446, -10.403], [-1.609, 4.504, -10.427], [-7.7, 9.796, -10.457], [0.026, 7.037, -10.442], [-0.001, 1.801, -10.332], [-1.526, 9.773, -10.259], [-3.107, 8.881, -9.836], [3.072, 3.523, -9.813], [-0.029, 3.582, -9.791], [-6.166, 8.879, -9.742], [-4.616, 6.192, -9.772], [-4.605, 11.547, -9.745], [1.52, 0.904, -9.732], [-1.546, 6.247, -9.728], [1.554, 6.196, -9.722], [-3.081, 8.887, -7.88], [3.082, 3.545, -7.881], [-4.612, 11.548, -7.876], [-6.157, 8.885, -7.858], [-0.01, 3.57, -7.874], [-1.54, 6.229, -7.867], [1.534, 0.896, -7.861], [-4.61, 6.207, -7.865], [1.546, 6.211, -7.862], [1.534, 2.678, -7.262], [-4.611, 7.992, -7.264], [-1.53, 2.656, -7.256], [-3.078, 10.654, -7.253], [-1.546, 8.006, -7.254], [-4.617, 13.323, -7.251], [-6.154, 10.663, -7.248], [-0.003, 5.336, -7.245], [-3.074, 5.328, -7.245], [-6.153, 10.66, -5.351], [-4.611, 7.994, -5.352], [-3.078, 10.656, -5.351], [-3.076, 5.329, -5.35], [-1.541, 7.998, -5.351], [-1.534, 2.661, -5.352], [-0.001, 5.33, -5.35], [-0.002, 0.001, -5.352], [1.538, 2.672, -5.354], [1.537, 0.892, -4.73], [-6.153, 8.881, -4.73], [-4.614, 11.547, -4.726], [-4.615, 6.218, -4.728], [-3.078, 8.882, -4.725], [1.541, 6.216, -4.727], [-1.538, 6.221, -4.726], [3.077, 3.552, -4.725], [-0.0, 3.554, -4.726], [1.538, 0.888, -2.831], [-6.153, 8.882, -2.831], [-4.615, 11.546, -2.831], [-4.615, 6.217, -2.831], [-3.077, 8.882, -2.831], [1.538, 6.217, -2.831], [-1.538, 6.217, -2.831], [3.077, 3.553, -2.831], [0.0, 3.553, -2.831], [0.0, 1.776, -2.204], [-7.692, 9.77, -2.204], [-6.153, 12.434, -2.204], [-1.538, 9.77, -2.204], [-4.615, 9.77, -2.204], [0.0, 7.105, -2.204], [-3.077, 7.105, -2.204], [1.538, 4.441, -2.204], [-1.538, 4.441, -2.204], [0.0, 1.776, -0.317], [-7.692, 9.77, -0.317], [-6.153, 12.434, -0.317], [-1.538, 9.77, -0.317], [-4.615, 9.77, -0.317], [0.0, 7.105, -0.317], [-3.077, 7.105, -0.317], [1.538, 4.441, -0.317], [-1.538, 4.441, -0.317], [-6.153, 10.658, 0.307], [-4.615, 7.993, 0.307], [-3.077, 10.658, 0.307], [-3.077, 5.329, 0.307], [-1.538, 7.993, 0.307], [-1.538, 2.664, 0.307], [0.0, 5.329, 0.307], [0.0, 0.0, 0.307], [1.538, 2.664, 0.307], [-6.153, 10.658, 2.2], [-4.615, 7.993, 2.2], [-3.077, 10.658, 2.2], [-3.077, 5.329, 2.2], [-1.538, 7.993, 2.2], [-1.538, 2.664, 2.2], [0.0, 5.329, 2.2], [0.0, 0.0, 2.2], [1.538, 2.664, 2.2], [0.0, 1.776, 2.831], [-7.692, 9.77, 2.831], [-6.153, 12.434, 2.831], [-1.538, 9.77, 2.831], [-4.615, 9.77, 2.831], [0.0, 7.105, 2.831], [-3.077, 7.105, 2.831], [1.538, 4.441, 2.831], [-1.538, 4.441, 2.831], [0.001, 1.775, 4.727], [-7.692, 9.773, 4.727], [-6.156, 12.434, 4.724], [-1.536, 9.768, 4.727], [-4.614, 9.77, 4.724], [-0.001, 7.107, 4.727], [-3.078, 7.103, 4.724], [1.54, 4.439, 4.726], [-1.539, 4.442, 4.727], [1.537, 0.89, 5.354], [-6.152, 8.882, 5.343], [-4.618, 11.55, 5.338], [-4.613, 6.216, 5.354], [-3.076, 8.877, 5.339], [1.537, 6.217, 5.344], [-1.54, 6.221, 5.345], [3.079, 3.549, 5.344], [-0.001, 3.552, 5.344], [-3.075, 8.871, 7.232], [-4.624, 11.554, 7.231], [-3.079, 3.555, 7.238], [0.0, 3.55, 7.239], [-6.152, 8.882, 7.238], [3.082, 3.541, 7.241], [-1.545, 6.227, 7.243], [-4.609, 6.212, 7.261], [1.538, 0.895, 7.261], [-3.092, 10.65, 7.813], [-1.543, 2.651, 7.837], [-0.014, 5.333, 7.84], [-4.611, 7.994, 7.857], [-6.149, 10.66, 7.857], [1.542, 2.681, 7.87], [-3.061, 5.324, 7.871], [-1.539, 8.0, 7.877], [-9.225, 10.655, 7.877], [-3.121, 10.633, 9.68], [-1.59, 2.647, 9.719], [-0.04, 5.292, 9.725], [-4.657, 8.016, 9.765], [-6.153, 10.613, 9.767], [1.524, 2.703, 9.793], [-3.049, 5.301, 9.795], [-1.506, 8.033, 9.805], [-9.18, 10.67, 9.806], [-6.218, 8.844, 10.344], [-0.062, 3.55, 10.383], [1.51, 6.166, 10.39], [1.569, 0.93, 10.393], [-4.564, 6.218, 10.399], [-3.086, 8.906, 10.448], [-4.598, 11.531, 10.453], [-1.532, 6.26, 10.474], [3.114, 3.541, 10.475], [-6.209, 12.217, 12.115], [-3.313, 7.193, 12.121], [0.151, 6.237, 12.314], [-0.727, 2.393, 12.324], [-2.69, 10.917, 12.347], [-4.969, 9.6, 13.406], [1.518, 3.833, 13.419], [-2.096, 4.788, 13.43], [-1.148, 8.602, 13.434], [-8.542, 10.748, 13.437], [-4.914, 9.634, 15.971], [1.557, 3.778, 16.008], [-2.133, 4.84, 16.028], [-8.598, 10.713, 16.017], [-1.207, 8.571, 16.01], [-2.606, 10.964, 16.153], [-0.75, 2.444, 16.167], [0.173, 6.178, 16.165], [-6.287, 12.041, 16.173], [-3.516, 7.241, 16.179], [-3.522, 7.238, 18.943], [0.175, 6.178, 18.936], [-6.284, 12.039, 18.936], [-2.6, 10.972, 18.928], [-0.751, 2.444, 18.941], [-2.132, 4.844, 18.846], [1.556, 3.778, 18.832], [-4.906, 9.639, 18.824], [-1.215, 8.572, 18.835], [-8.593, 10.706, 18.834]]}}], "notes_on_the_results": {"notes": ["at hole barriers under 0.48 eV the Fermi level is inside r²SCAN's own valence band, whose holes may hold the barrier up"]}, "run_times": ["structure search with the learned potential PET-MAD, 3 runs (122 to 212 atoms): 414 to 1,066 s each on 16 vCPUs (AMD EPYC, Intel Xeon).", "r²SCAN relaxation in our DFT code (212 atoms): 862 s on 16 vCPUs (Intel Xeon).", "r²SCAN single point in our DFT code (212 atoms): 1,040 s on 16 vCPUs (Intel Xeon)."]}